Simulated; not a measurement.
{"formula": "Y2IrAuGa4", "space_group": "Amm2", "property": "relaxed structure and formation energy", "method": {"name": "r²SCAN", "program": "dft", "known_error": "On alloys and other crystals with few anions or none in our tests, it missed measured formation enthalpies by 0.05 eV per atom and volumes by 1.5% on average. Its competing phases and elements may have used any of our builds. Put on one zero, their energies agreed within 0.13 meV per atom in nine of ten, but about one magnetic run in fifty ended in another state."}, "notes": ["A learned potential took the relaxation's first steps, and DFT finished it. No distortion of lower symmetry was looked for, except any that an order of spins or orbitals brings, so the crystal may be unstable against one.", "The values with spin–orbit coupling rest on a further run, with no atom moved. All the others leave it out.", "The hull is built from a list of measured and predicted phases of these elements, in the same method. Most of those were relaxed by a learned potential and then loosely by DFT, which in a few left the potential's cell as it was.", "In our tests the cohesive energies of 22 transition metals missed by 0.4 eV per atom on average, and a compound carries its elements' errors in proportion.", "The states at the Fermi level are averaged over about 0.1 eV.", "A label such as Y1 counts that element's sites, in the structure's order.", "The formation energy is relative to hcp Y (ferromagnetic in r²SCAN, unlike the real metal; the moments lower that metal by about 40 meV per Y atom), fcc Ir, fcc Au and α-Ga.", "Our list of phases has no other structure of this formula, so none was compared."], "structure": {"cell": {"a": 6.683, "b": 4.364, "c": 10.183}, "sites": [["Y", "2a", 0, 0, 0], ["Y", "2b", 0.5, 0, 0.1703], ["Ir", "2a", 0, 0, 0.2875], ["Au", "2b", 0.5, 0, 0.8799], ["Ga", "4c", 0.1914, 0, 0.7135], ["Ga", "4c", 0.298, 0, 0.4532]], "relaxed_in": "r²SCAN", "before_relaxation": {"source": "a calculated one from the Open Quantum Materials Database", "space_group": "Amm2", "cell": {"a": 6.776, "b": 4.371, "c": 10.257}, "sites": [["Y", "2a", 0, 0, 0], ["Y", "2b", 0.5, 0, 0.1656], ["Ir", "2a", 0, 0, 0.287], ["Au", "2b", 0.5, 0, 0.8759], ["Ga", "4c", 0.192, 0, 0.7119], ["Ga", "4c", 0.2967, 0, 0.4508]]}}, "values": {"formation_energy_eV_per_atom": -0.798, "energy_above_hull_meV_per_atom": 35, "cohesive_energy_eV_per_atom": 4.57, "band_gap_eV": 0.0, "states_at_fermi_level_per_eV_per_atom": 0.35, "unenhanced_sommerfeld_coefficient_mJ_per_K2_per_mol_of_atoms": 0.83, "density_g_per_cm3": 9.46, "volume_Å3_per_atom": 18.56, "magnetic_order": "none", "formation_energy_with_spin_orbit_eV_per_atom": -0.806, "band_gap_with_spin_orbit_eV": 0.0, "states_at_fermi_level_with_spin_orbit_per_eV_per_atom": 0.36, "dimensions_of_bonding": 3, "is_polar": true, "nearest_neighbours_Å": {"Ga–Ga": 2.56, "Ir–Ga": 2.61, "Au–Ga": 2.67, "Y–Ir": 2.93, "Y–Au": 2.96}, "neighbours": {"Y1": "3 Ir (1 at 2.93 and 2 at 3.07 Å) and 10 Ga (4 at 2.99, 2 at 3.19 and 4 at 3.34 Å)", "Y2": "3 Au (1 at 2.96 and 2 at 3.05 Å) and 10 Ga (4 at 3.03, 2 at 3.18 and 4 at 3.39 Å)", "Ir": "6 Ga (2 at 2.61 and 4 at 2.64 Å) and 3 Y (1 at 2.93 and 2 at 3.07 Å)", "Au": "6 Ga at 2.67 Å and 3 Y (1 at 2.96 and 2 at 3.05 Å)", "Ga1": "2 Ga at 2.56 and 2.74 Å, 2 Ir at 2.64 Å, 1 Au at 2.67 Å and 5 Y (2 at 3.03, 1 at 3.19 and 2 at 3.34 Å)", "Ga2": "1 Ir at 2.61 Å, 2 Au at 2.67 Å, 2 Ga at 2.70 and 2.74 Å and 5 Y (2 at 2.99, 1 at 3.18 and 2 at 3.39 Å) [2 more Ga at 3.35 Å]"}, "shortest_distances_of_other_pairs_Å": {"Y–Y": 3.76}, "lowest_mixture_of_other_formulas": [{"formula": "YAuGa", "space_group": "Imm2", "share_of_atoms": 0.375, "formation_energy_eV_per_atom": -0.921, "structure_is_by_analogy": true}, {"formula": "Y2Ir3Ga9", "space_group": "Cmcm", "share_of_atoms": 0.292, "formation_energy_eV_per_atom": -0.739, "structure_is_from": "the Materials Project"}, {"formula": "Y2Ir3Ga5", "space_group": "Ibam", "share_of_atoms": 0.208, "formation_energy_eV_per_atom": -0.843, "structure_is_from": "Alexandria"}, {"formula": "YGa2", "space_group": "P6/mmm", "share_of_atoms": 0.125, "formation_energy_eV_per_atom": -0.773, "structure_is_from": "the Materials Project"}], "energy_above_that_mixture_meV_per_atom": 35}, "notes_on_the_results": {"notes": ["No lower state came from starting with parallel or opposed spins."]}, "run_times": {"relaxation_and_ground_state": ["The learned potential PET-MAD, first guess at the structure, which DFT may not use (8 atoms): 15 s on 4 vCPUs (AMD EPYC).", "r²SCAN single point, 8 runs (8 atoms): from 8 s (72 k-points, spin-polarised) to 33 s (600 k-points) on 4 vCPUs (AMD EPYC), summing to 2.6 min.", "r²SCAN single point, 4 runs (16 atoms, spin-polarised, light settings): from 17 s (120 k-points) to 27 s (160 k-points) on 16 vCPUs (AMD EPYC), summing to 87 s.", "r²SCAN relaxation, 2 runs (8 atoms): 12 s (300 k-points, 5 steps) and 14 s (600 k-points, 3 steps) on 16 vCPUs (AMD EPYC).", "r²SCAN single point with band energies (8 atoms, 288 k-points, bands at 262 k-points): 18 s on 16 vCPUs (AMD EPYC).", "r²SCAN single point with density of states (8 atoms, 144 k-points, 1,152-point k-mesh for the density of states): 13 s on 16 vCPUs (AMD EPYC).", "r²SCAN+SOC single point with density of states (8 atoms, 144 k-points, 1,152-point k-mesh for the density of states): 31 s on 16 vCPUs (AMD EPYC).", "Together these used 58 vCPU-minutes."]}}